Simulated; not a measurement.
{"formula": "Tl4PuS4", "space_group": "C2/m", "property": "electric field gradients and quadrupole couplings", "method": {"name": "r²SCAN+rVV10", "program": "dft", "known_error": "In our tests on 74 crystals, none a known magnet or with a U, 83 quadrupole couplings lay typically 10% from the measured ones, but small ones can be far off, and in four salts with nearly degenerate d orbitals Fe's Mössbauer splittings were mostly 1.6 to 3 times too large."}, "notes": ["The gradients are for atoms at rest. Vzz is the tensor's principal value of largest size. A coupling is the size of eQVzz/h, for the isotope's tabulated quadrupole moment Q (Stone, IAEA, INDC(NDS)-0833, 2021). A site's number counts its element's sites in the structure's order.", "Spin–orbit coupling is left out, which can move the gradients at and beside Tl and Pu. In our tests it moved some heavy elements' by next to nothing, and Bi's in Bi₂Se₃ by over half.", "We haven't compared a gradient at Tl1 and Tl2 with measurement, so the known error doesn't cover it.", "The gradients are those of the magnetic state, whose order, uneven filling of the orbitals or slight distortion can give a site a gradient or an asymmetry that the structure's symmetry forbids. Where it makes a site's atoms differ, the largest is given. An NQR line leaves out the hyperfine field of that order, which would split it.", "The remaining notes are on the crystal's structure and ground state.", "A partly filled 5f shell has several states in r²SCAN, and a calculation can end in one that is up to 0.1 eV per atom above the lowest, with another gap and another ranking of the magnetic orders.", "r²SCAN puts the filled 5f levels of plutonium too high and the empty ones too low, so the real gap may be much wider than r²SCAN's.", "r²SCAN+rVV10 can choose the wrong magnetic order, or give one to a crystal that really has none."], "caution": "Some of these results are doubtful; see the notes after them.", "values": {"sites": {"Tl1": {"Vzz_1e21_V_per_m2": -13.0, "asymmetry": 0.26}, "Tl2": {"Vzz_1e21_V_per_m2": -10.6, "asymmetry": 0.72}, "Pu": {"Vzz_1e21_V_per_m2": null}, "S1": {"Vzz_1e21_V_per_m2": -3.47, "asymmetry": 0.29, "Vzz_axis": "towards a neighbouring Pu", "isotope": "33S", "quadrupole_coupling_size_MHz": 5.82, "highest_NQR_line_MHz": 2.95}, "S2": {"Vzz_1e21_V_per_m2": 2.74, "asymmetry": 0.58, "Vzz_axis": "towards a neighbouring Tl", "isotope": "33S", "quadrupole_coupling_size_MHz": 4.6, "highest_NQR_line_MHz": 2.43}}}, "structure": {"cell": {"a": 13.732, "b": 4.098, "c": 10.335, "beta": 121.5}, "sites": [["Tl", "4i", 0.1897, 0, 0.7637], ["Tl", "4i", 0.4182, 0, 0.601], ["Pu", "2a", 0, 0, 0], ["S", "4i", 0.1703, 0, 0.2896], ["S", "4i", 0.3969, 0, 0.0568]], "relaxed_in": "r²SCAN+rVV10", "starting_structure": "a calculated one from the Alexandria database"}, "ground_state": {"method": "r²SCAN+rVV10", "program": "dft", "energy_above_hull_meV_per_atom": 0, "magnetic_order": "ferromagnetic", "kind_of_order_is_decided_in_this_method": false}, "notes_on_the_results": {"notes": ["In 10²¹ V/m², Vzz comes out as +18.6 (asymmetry 0.85) at Pu. That isn't given as a value, since the f shell may be partly filled, and this calculation can't be relied on for which of its orbitals are filled.", "By Löwdin's projections, S1's p orbital along the axis of Vzz holds 1.55 electrons, and the two across it 1.50 each on average; S2's p orbital along the axis of Vzz holds 1.47 electrons, and the two across it 1.52 each on average. These counts move charge from anions to cations, so they compare only between sites with like neighbours, and to about 0.03 electron. In our tests an imbalance of under 0.2 electron followed the gradient poorly.", "Where the asymmetry is near 1, Vzz's sign and axis say little.", "The remaining notes are on the crystal's structure and ground state.", "The ground state's moments on plutonium are the spins alone, without the orbital moments that spin–orbit coupling brings. The real moments on plutonium, and their order, may be quite different, or they may vanish.", "The magnetic order is undecided, since the lowest states are too close to rank with confidence."]}, "run_times": {"this_property": ["r²SCAN+rVV10 single point with electric field gradients (9 atoms, 180 k-points, spin-polarised): 59 s on 16 vCPUs (Intel Xeon).", "r²SCAN+rVV10 single point (9 atoms, 180 k-points, spin-polarised): 20 s on 16 vCPUs (AMD EPYC).", "Together these used 21 vCPU-minutes."]}}